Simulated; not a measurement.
{"material": "amorphous Ta₆₃Ge₂₁Si₉W₇ oxide", "family": "optical oxide films and glasses", "design": {"base": "Ta", "second": "W", "second_percent": 7, "third": "Ge", "third_percent": 21, "fourth": "Si", "fourth_percent": 9}, "nominal_atomic_percent": {"Ge": 6.2, "O": 70.46, "Si": 2.66, "Ta": 18.61, "W": 2.07}, "method": "One cell of this glass, which learned potentials quenched from the melt and DFT then relaxed. One cell's values scatter about the glass's. Springs kept the hot anions from pairing. So fast a quench leaves more disorder than a real glass has, and the composition may really crystallise or unmix. VASP then calculated the cells in r²SCAN+rVV10 at one k-point, without spin. A cell counts as relaxed if no force is over 0.15 eV/Å. A learned potential proposes how the ions follow a strain or a field, and directions in which it slides are pinned. That can leave one cell's modulus a fifth too high. The moduli are Voigt's averages, an upper bound. Neighbours are counted within 1.32 times the cation's usual distance to its three nearest anions, and their means are over the cations. The mean bond length averages each kind of bond's median. The formation energy is from the elements' crystals and molecules, whose runs had their own cutoff and k-meshes, with no correction. The electrons' responses are plain r²SCAN's. The spectrum is of independent electrons on a finer mesh, with the empty bands raised by HSE06's shift. Tauc's line is fitted where α is 30,000 to 200,000 per cm, and no gap is given where it ends well below the cells' lowest transitions. The index is at 633 nm, from ε∞ in a finite field, with that spectrum's dispersion.", "check_against_measurements": {"summary": "Against measurements on dense films and bulk glasses of oxides and oxynitrides, this method's mean error, and its root-mean-square error in a change, were: density 1% low and 5% (45 cases); Young's modulus 18% low and 21% (29 cases); index 1% high and 3% (34 cases); dielectric constant κ 3% low and 37% (76 cases); Tauc gap 13% low and 23% (31 cases, and 1 with no value). Over amorphous materials of all sorts, they were 1% high and 2% for 50 bond lengths, and 1% high and 13% for 53 coordination numbers. No formation energy or thermal conductivity was compared.", "properties": {"density": {"bar": "met", "least_change_taken_as_resolved": "12%"}, "Young's modulus": {"bar": "missed, with an error in a change of 21% (23% among films), against a bar of 11% and 64% for predicting no change", "least_change_taken_as_resolved": "26%"}, "refractive index": {"bar": "missed, with an error in a change of 4.1% among films, against a bar of 3.5% and 19% for predicting no change", "least_change_taken_as_resolved": "7%"}, "dielectric constant κ": {"bar": "missed, with an error in a change of 37% (45% among films), against a bar of 15% and 90% for predicting no change", "least_change_taken_as_resolved": "57%"}, "Tauc gap": {"bar": "missed, with an error in a change of 23%, against a bar of 9% and 39% for predicting no change", "least_change_taken_as_resolved": "26%"}, "mean bond length": {"bar": "missed, with an error in a change of 2.7% among films, against a bar of 2% and 22% for predicting no change", "least_change_taken_as_resolved": "4%"}, "mean coordination number": {"bar": "missed, with an error in a change of 13% (15% among films), against a bar of 10% and 69% for predicting no change", "least_change_taken_as_resolved": "17%"}}}, "atoms_in_the_cell": {"Ge": 7, "O": 69, "Si": 2, "Ta": 18, "W": 2}, "density_g_per_cm3": 5.706, "youngs_modulus_gpa": 73.671, "mean_coordination": 5.0, "mean_bond_length_angstrom": 1.883, "formation_energy_ev_per_atom": -2.655, "bulk_modulus_gpa": 50.827, "shear_modulus_gpa": 29.271, "failures": [], "structure_from_the_learned_potential": {"cubic_cell_side_angstrom": 11.583, "positions_angstrom": {"Ge": [[2.021, 1.771, 8.97], [8.298, 6.181, 8.302], [9.776, 2.864, 0.823], [0.678, 10.838, 7.76], [9.108, 2.777, 3.704], [5.23, 6.16, 7.816], [3.512, 6.269, 10.439]], "O": [[3.426, 9.2, 5.075], [4.567, 2.651, 5.335], [7.093, 6.732, 10.73], [9.954, 1.838, 4.887], [1.084, 10.568, 2.257], [11.225, 5.736, 5.418], [0.382, 8.314, 10.595], [8.264, 7.331, 4.859], [3.021, 1.477, 7.516], [11.127, 5.859, 9.281], [9.714, 0.977, 9.741], [5.81, 1.359, 1.176], [3.325, 2.176, 10.06], [6.77, 7.133, 2.674], [1.7, 3.836, 0.307], [8.004, 3.148, 0.599], [3.537, 11.251, 2.914], [8.58, 4.194, 4.619], [10.605, 3.508, 11.051], [4.906, 11.34, 5.237], [4.448, 3.244, 1.096], [0.14, 0.421, 6.537], [2.217, 0.904, 4.852], [7.997, 11.459, 0.331], [10.132, 1.174, 0.883], [5.388, 4.737, 6.81], [7.75, 2.046, 2.932], [1.438, 5.056, 2.938], [1.811, 7.078, 5.175], [6.779, 6.971, 7.889], [4.345, 10.356, 11.423], [6.073, 3.488, 10.516], [5.846, 10.366, 2.198], [0.968, 3.145, 9.102], [11.307, 10.695, 11.489], [3.063, 4.814, 5.444], [3.507, 8.01, 10.095], [0.809, 3.36, 5.297], [8.979, 5.439, 0.469], [4.067, 5.293, 3.011], [2.042, 5.597, 9.909], [6.733, 9.468, 10.993], [2.577, 2.518, 2.726], [9.204, 9.902, 10.199], [0.023, 5.79, 0.414], [9.097, 8.026, 0.64], [2.067, 10.0, 7.098], [4.298, 8.125, 2.961], [0.369, 1.182, 3.231], [1.22, 7.57, 7.801], [8.133, 4.785, 9.317], [6.26, 8.989, 4.586], [9.121, 5.751, 6.873], [9.182, 7.562, 9.065], [4.779, 5.618, 9.418], [9.967, 6.118, 3.128], [5.769, 6.339, 4.864], [5.015, 7.879, 0.514], [6.303, 4.978, 1.216], [11.11, 9.596, 8.182], [2.22, 0.84, 0.751], [11.363, 8.154, 1.825], [1.173, 0.246, 9.138], [2.495, 8.788, 0.739], [4.053, 7.326, 7.201], [10.157, 3.432, 2.441], [3.649, 5.78, 0.581], [5.971, 3.75, 3.595], [5.745, 0.628, 10.419]], "Si": [[6.77, 7.492, 4.273], [3.865, 8.843, 11.453]], "Ta": [[9.405, 5.818, 4.992], [3.758, 1.106, 5.827], [0.475, 4.575, 10.36], [11.376, 7.8, 8.966], [6.109, 11.015, 0.438], [6.422, 3.078, 1.926], [7.423, 4.911, 11.106], [0.718, 9.378, 0.85], [2.584, 8.227, 6.458], [0.259, 1.606, 5.053], [4.874, 4.616, 4.951], [4.914, 2.158, 11.008], [10.251, 6.577, 1.353], [4.741, 9.872, 3.815], [5.026, 6.702, 1.982], [1.353, 5.235, 4.758], [2.787, 4.133, 1.728], [8.171, 8.373, 10.684]], "W": [[2.071, 0.637, 2.441], [9.669, 11.523, 11.083]]}}, "structure_relaxed_by_dft": {"cubic_cell_side_angstrom": 11.549, "positions_angstrom": {"Ge": [[1.962, 1.864, 8.836], [8.272, 6.08, 8.293], [9.747, 2.827, 0.825], [0.697, 10.821, 7.705], [9.054, 2.703, 3.691], [5.22, 6.048, 7.818], [3.521, 6.185, 10.422]], "O": [[3.518, 9.16, 5.122], [4.589, 2.625, 5.176], [7.059, 6.687, 10.653], [9.929, 1.669, 4.77], [1.353, 10.75, 1.76], [11.241, 5.794, 5.493], [0.409, 8.29, 10.487], [8.287, 7.266, 4.988], [2.921, 1.559, 7.368], [11.049, 5.855, 9.224], [9.681, 1.003, 9.602], [5.723, 1.33, 1.316], [3.264, 2.352, 9.885], [6.829, 7.112, 2.77], [1.652, 3.863, 0.305], [7.978, 3.153, 0.627], [3.636, 11.254, 2.976], [8.632, 4.114, 4.65], [10.544, 3.526, 11.024], [4.957, 11.3, 5.3], [4.384, 3.298, 1.342], [0.206, 0.395, 6.429], [2.272, 0.898, 4.691], [7.885, 11.517, 0.172], [10.075, 1.129, 0.814], [5.382, 4.634, 6.797], [7.667, 2.015, 2.935], [1.369, 5.173, 2.923], [1.868, 7.072, 5.142], [6.759, 6.884, 7.856], [4.27, 10.228, 0.042], [5.907, 3.386, 10.862], [5.942, 10.345, 2.269], [0.861, 3.197, 9.005], [11.201, 10.618, 11.321], [3.034, 4.744, 5.477], [3.595, 7.929, 10.079], [0.738, 3.336, 5.147], [8.879, 5.452, 0.508], [4.016, 5.335, 3.087], [2.031, 5.581, 9.852], [6.643, 9.452, 10.969], [2.446, 2.611, 2.762], [9.069, 9.896, 10.038], [11.514, 5.854, 0.38], [9.029, 8.051, 0.574], [2.102, 9.962, 7.106], [4.392, 8.152, 2.998], [0.45, 1.057, 3.105], [1.171, 7.539, 7.722], [8.011, 4.679, 9.304], [6.357, 8.978, 4.675], [9.12, 5.588, 6.902], [9.124, 7.519, 8.99], [4.809, 5.484, 9.438], [9.942, 6.111, 3.143], [5.738, 6.357, 4.932], [5.061, 7.775, 0.565], [6.25, 5.063, 1.25], [11.059, 9.608, 8.136], [2.942, 1.126, 0.767], [11.272, 8.251, 1.793], [1.179, 0.303, 9.068], [2.447, 8.523, 0.737], [4.02, 7.21, 7.25], [10.141, 3.359, 2.451], [3.608, 5.75, 0.621], [6.053, 3.88, 3.578], [5.409, 0.622, 10.531]], "Si": [[6.81, 7.457, 4.37], [3.861, 8.701, 11.498]], "Ta": [[9.43, 5.755, 5.018], [3.777, 1.11, 5.754], [0.434, 4.597, 10.319], [11.293, 7.787, 8.862], [6.043, 10.998, 0.479], [6.372, 3.075, 1.897], [7.305, 4.846, 11.089], [0.713, 9.295, 0.677], [2.63, 8.19, 6.452], [0.276, 1.547, 4.911], [4.869, 4.604, 4.925], [4.536, 2.095, 11.226], [10.15, 6.6, 1.348], [4.862, 9.835, 3.865], [5.096, 6.643, 2.051], [1.357, 5.234, 4.768], [2.687, 4.238, 1.768], [8.067, 8.355, 10.591]], "W": [[2.267, 0.707, 2.386], [9.589, 11.489, 10.929]]}}, "run_times": ["melt and quench on the learned potential PET-MAD-S 1.6 (with VASP's single points, to correct its pressure), 6 runs (98 to 102 atoms): 7,966 to 12,409 s each on 4 vCPUs (AMD EPYC).", "r²SCAN+rVV10 relaxation in VASP, 6 runs (98 to 102 atoms): 1,516 to 6,147 s each on 16 vCPUs (AMD EPYC).", "r²SCAN response to a field in VASP, 4 runs (98 to 102 atoms): 1,502 to 3,665 s each on 16 vCPUs (AMD EPYC, Intel Xeon).", "r²SCAN+rVV10 force constants in VASP, 4 runs (98 to 102 atoms): 951 to 1,950 s each on 16 vCPUs (AMD EPYC).", "r²SCAN+rVV10 elastic constants in VASP, 6 runs (98 to 102 atoms): 2,055 to 3,442 s each on 16 vCPUs (AMD EPYC).", "HSE06 levels in VASP, 4 runs (98 to 102 atoms): 296 to 512 s each on 16 vCPUs (AMD EPYC).", "r²SCAN optical spectrum in VASP, 4 runs (98 to 102 atoms): 635 to 1,153 s each on 16 vCPUs (AMD EPYC)."]}